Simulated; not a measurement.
{"formula": "PdH6C4O4", "space_group": "P2_1/m", "property": "dielectric response", "method": {"name": "r²SCAN perturbation theory for the field, and r²SCAN+rVV10 finite displacements for the vibrations, at 0 K", "program": "dft", "known_error": "In our tests against measurements, in r²SCAN, electronic permittivities under 5, in transition metals' compounds, were typically 10% off (4 crystals), but no tested crystal was molecular or hydrogen-bonded."}, "notes": ["Harmonic stretches of bonds to H lie several per cent above the real ones.", "In our tests on crystals that have gaps under 1.5 eV and no Pb or Bi, the electronic permittivity was up to 40% off.", "The indices and the reflectance, at normal incidence, hold well below the gap and above the vibrations, and the polarisability is by Clausius and Mossotti's relation. A single permittivity is a mean over directions, and the single index and the reflectance follow from the mean electronic permittivity. The principal indices are listed lowest first, and the birefringence is their spread.", "Tensors have x along a and y in the plane of a and b, and a Born tensor is that of the atom at its site's listed position, with a row for each direction of the field. An element's sites are numbered in the structure's order.", "The listed frequencies are harmonic, at Γ and transverse, with each degenerate set given once, and a negative one is imaginary. Stability away from Γ wasn't calculated."], "caution": "Some of these results are doubtful; see the notes after them.", "structure": {"cell": {"a": 7.353, "b": 5.775, "c": 7.705, "beta": 97.21}, "sites": [["Pd", "2a", 0, 0, 0], ["H", "2e", 0.3534, 0.25, 0.5805], ["H", "2e", 0.543, 0.25, 0.3552], ["H", "4f", 0.1707, 0.0954, 0.46], ["H", "4f", 0.3989, 0.5965, 0.8287], ["C", "2e", 0.1132, 0.25, 0.7005], ["C", "2e", 0.2057, 0.25, 0.5377], ["C", "2e", 0.3344, 0.25, 0.1377], ["C", "2e", 0.5327, 0.25, 0.2124], ["O", "4f", 0.0814, 0.0539, 0.7634], ["O", "4f", 0.2595, 0.0538, 0.1099]], "relaxed_in": "r²SCAN+rVV10", "starting_structure": "a measured one from the Crystallography Open Database"}, "values": {"static_permittivity": null, "electronic_permittivity": 2.78, "ionic_permittivity": null, "refractive_index": 1.67, "principal_refractive_indices": [1.613, 1.661, 1.725], "birefringence": 0.113, "reflectance_below_the_gap": 0.063, "electronic_polarisability_Å3_per_formula_unit": 14.4, "static_permittivity_tensor": null, "electronic_permittivity_tensor": [[2.74, 0, -0.06], [0, 2.98, 0], [-0.06, 0, 2.62]], "born_charges_e": [{"site": "Pd", "mean": 1.5, "tensor": [[1.67, 0.62, -0.12], [0.83, 1.28, -0.24], [-0.03, -0.21, 1.54]]}, {"site": "H1", "mean": 0.01, "tensor": [[-0.08, 0, 0.01], [0, 0.11, 0], [-0.03, 0, 0.01]]}, {"site": "H2", "mean": 0.02, "tensor": [[0.04, 0, -0.01], [0, 0.11, 0], [-0.06, 0, -0.09]]}, {"site": "H3", "mean": 0.07, "tensor": [[0.08, -0.01, 0.07], [0.04, 0.01, -0.05], [0.08, -0.04, 0.12]]}, {"site": "H4", "mean": 0.06, "tensor": [[0.1, 0.03, -0.03], [-0.01, 0.01, 0.01], [-0.04, 0.03, 0.06]]}, {"site": "C1", "mean": 1.69, "tensor": [[0.59, 0, -0.48], [0, 3.4, 0], [-0.58, 0, 1.07]]}, {"site": "C2", "mean": -0.22, "tensor": [[-0.15, 0, 0.13], [0, -0.21, 0], [0.28, 0, -0.29]]}, {"site": "C3", "mean": 1.64, "tensor": [[1.27, 0, 0.43], [0, 3.19, 0], [0.28, 0, 0.47]]}, {"site": "C4", "mean": -0.18, "tensor": [[-0.31, 0, -0.17], [0, -0.22, 0], [-0.09, 0, -0.01]]}, {"site": "O1", "mean": -1.2, "tensor": [[-0.53, -0.21, 0.44], [-0.35, -1.97, 0.67], [0.37, 0.46, -1.1]]}, {"site": "O2", "mean": -1.16, "tensor": [[-1.17, -0.47, -0.37], [-0.68, -1.88, -0.37], [-0.29, -0.22, -0.43]]}], "infrared_active_frequencies_cm-1": [-107, 3, 59, 85, 99, 115, 156, 202, 207, 237, 254, 273, 274, 291, 312, 394, 395, 606, 613, 613, 626, 716, 720, 964, 964, 1019, 1037, 1046, 1058, 1358, 1372, 1413, 1416, 1422, 1438, 1468, 1475, 1507, 1514, 3027, 3049, 3120, 3138, 3167, 3181], "permittivity_that_each_adds": null, "other_optical_frequencies_cm-1": [-100, -44, 60, 100, 103, 117, 129, 140, 204, 218, 236, 251, 292, 335, 567, 590, 604, 622, 686, 695, 952, 959, 1019, 1038, 1048, 1057, 1365, 1375, 1406, 1413, 1418, 1454, 1462, 1469, 1541, 1610, 3026, 3048, 3119, 3138, 3166, 3180], "highest_polar_longitudinal_frequency_cm-1": 3181}, "ground_state": {"method": "r²SCAN+rVV10", "program": "dft", "energy_above_hull_meV_per_atom": 184, "magnetic_order": "none"}, "notes_on_the_results": {"notes": ["The least direct gap is only 0.90 eV in r²SCAN+rVV10, whose gaps are usually too narrow, so the electronic permittivity and the figures that grow with it may be too large. In our tests r²SCAN's ε∞ was 7% above measurement in GaAs, but 29% in Cu₂O, whose band edge has d states.", "The static permittivity is too unsure to count as a result. A vibration at Γ is imaginary, at 107i cm⁻¹, so in r²SCAN+rVV10 the crystal would distort, unless zero-point motion or heat holds it. The ions' response holds only at a minimum. Moving the atoms along the vibration at 107i cm⁻¹ would lower the space group to P2_1. From the electrons and the real vibrations alone, the static permittivity would be 27.1 along b, and from 3.00 to 3.11 in the plane of a and c, with a mean of 11.1.", "The lowest optical vibration's kinetic energy is 98% H, and the highest one's 91% H.", "By site, the lowest vibration's kinetic energy is 56% H4 and 32% H2.", "The structure's symmetry forbids piezoelectricity.", "The remaining notes are on the crystal's structure and ground state.", "Its volume ends 6% smaller than in the measured structure from which it began. The calculation leaves out thermal and zero-point expansion.", "In our tests on compounds of Rh, Ir, Pd, Pt or Au with oxygen or a halogen, so narrow a gap in r²SCAN+rVV10 was typically 45 to 65% narrower than HSE06's, which may itself be too wide."]}, "run_times": {"this_property": ["r²SCAN+rVV10 finite-difference Γ-point phonons with their ground state (30 atoms, 72 k-points): 4.2 min on 16 vCPUs (AMD EPYC).", "r²SCAN DFPT permittivity and Born charges with their ground state (30 atoms, 72 k-points, further k-points of its own for the field's response): 85 s on 16 vCPUs (AMD EPYC).", "Together these used 90 vCPU-minutes."]}}